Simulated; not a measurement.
{"formula": "Pd13Cu2", "space_group": "P-1", "property": "magnetic ground state among collinear orders", "method": {"name": "r²SCAN", "program": "dft", "known_error": "On metals with no moment on V to Ni or in an f shell in our tests, it told rightly whether a magnet has a net moment or is an antiferromagnet in 4 of 7, gave moments to 7 of 18 that have no magnetic order, and made weak magnets' moments several times too large. Its competing phases and elements may have used any of our builds. Put on one zero, their energies agreed within 0.13 meV per atom in nine of ten, but about one magnetic run in fifty ended in another state."}, "notes": ["The moments are spins alone, and a site's is that within a sphere whose radius is about 0.4 of its atom's shortest bond.", "A label such as Pd1 counts that element's sites, in the structure's order."], "caution": "Some of these results are doubtful; see the notes after them.", "structure": {"cell": {"a": 4.747, "b": 6.714, "c": 7.259, "alpha": 71.66, "beta": 84.02, "gamma": 90.01}, "sites": [["Pd", "1a", 0, 0, 0], ["Pd", "2i", 0.1326, 0.2593, 0.2083], ["Pd", "2i", 0.1987, 0.3979, 0.7987], ["Pd", "2i", 0.2633, 0.5318, 0.4017], ["Pd", "2i", 0.3345, 0.6672, 0.9987], ["Pd", "2i", 0.3924, 0.8047, 0.5962], ["Pd", "2i", 0.4669, 0.9317, 0.2032], ["Cu", "2i", 0.0678, 0.1328, 0.5994]], "relaxed_in": "r²SCAN", "starting_structure": "a calculated one from the Alexandria database"}, "values": {"magnetic_order": "ferromagnetic", "kind_of_order_is_decided_in_this_method": true, "net_moment_μB_per_formula_unit": 4.29, "magnetisation_T": 0.23, "site_moments_μB": {"Pd1": 0.34, "Pd2": 0.32, "Pd3": 0.36, "Pd4": 0.34, "Pd5": 0.37, "Pd6": 0.3, "Pd7": 0.34, "Cu": 0.05}, "spin_polarisation_at_fermi_level_percent": -63, "list_of_orders": [{"order": "parallel spins", "energy_meV_per_magnetic_atom": 0}, {"order": "no moments", "energy_meV_per_magnetic_atom": 6.5}]}, "ground_state": {"method": "r²SCAN", "program": "dft", "energy_above_hull_meV_per_atom": 10}, "notes_on_the_results": {"notes": ["By their coarse meshes of k-points, the list's energies can be several meV off.", "The polarisation is averaged over about 0.1 eV, and is negative since it favours the minority spin.", "DFT often gives a metal weak moments that the real one lacks, so this one's may not be real.", "This is the lowest state found from ten collinear starts. The list's distances and energies, per Pd, are from rougher runs with fewer k-points, on the structure relaxed from parallel spins. With the two compared states relaxed and with the full k-points, the best other state lies 5.7 meV per Pd higher."]}}